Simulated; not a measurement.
{"formula": "RhPt12Sn3", "space_group": "P4/mmm", "property": "plasma frequency and Fermi velocity", "method": {"name": "r²SCAN", "program": "The DFT code and BoltzTraP2 26.3.1", "known_error": "In our tests on 28 metals, its plasma frequencies missed the measured ones by 13% in the median and were mostly too high, most of all in the magnets Fe and FeSn, at 1.7 and 2.6 times the measured."}, "notes": ["BoltzTraP2 interpolated the bands from 3570 irreducible k-points. The sums over the Fermi surface are at 300 K, without spin–orbit coupling. The plasma frequency is Drude's, unscreened. All electrons are taken to have one mean free path λ, which isn't calculated. Correlations that make electrons heavier are left out.", "These are the figures of the magnetic order that is given, and can change much with that order.", "The remaining notes are on the crystal's structure and ground state.", "A non-collinear magnetic order, of which none was calculated, may be lower.", "The magnetic orders were compared without spin–orbit coupling, which is strong on Rh, and can change which is lowest.", "r²SCAN can give a metal moments that are too large, or that the real one lacks, and can choose the wrong order."], "structure": {"cell": {"a": 3.994, "c": 16.059}, "sites": [["Rh", "1a", 0, 0, 0], ["Pt", "1c", 0.5, 0.5, 0], ["Pt", "1d", 0.5, 0.5, 0.5], ["Pt", "2h", 0.5, 0.5, 0.248], ["Pt", "4i", 0, 0.5, 0.1203], ["Pt", "4i", 0, 0.5, 0.3735], ["Sn", "1b", 0, 0, 0.5], ["Sn", "2g", 0, 0, 0.2446]], "relaxed_in": "r²SCAN", "starting_structure": "a calculated one from the Alexandria database"}, "values": {"plasma_frequency_eV": 3.03, "rms_fermi_velocity_1e5_m_per_s": 2.83, "resistivity_times_mean_free_path_1e-16_ohm_m2": 17.6, "lowest_plasma_frequency_eV": 1.95, "highest_plasma_frequency_eV": 3.44, "resistivity_times_mean_free_path_along_best_axis_1e-16_ohm_m2": 14.2, "resistivity_times_mean_free_path_along_worst_axis_1e-16_ohm_m2": 33.6, "spin_polarisation_of_current_percent": 6}, "ground_state": {"method": "r²SCAN", "program": "dft", "energy_above_hull_meV_per_atom": 35, "magnetic_order": "ferromagnetic"}, "notes_on_the_results": {"notes": ["The plasma frequency is 3.44 eV in the ab plane and 1.95 along c, with a root mean square of 3.03.", "The resistivity times λ is 14.2 × 10⁻¹⁶ Ω m² in the ab plane and 33.6 along c, with a harmonic mean of 17.6.", "The mean plasma frequency is 2.20 eV for the majority spin and 2.08 eV for the minority spin, which add in squares. In these sums the two spins have 0.28 and 0.42 states per eV and atom, with root-mean-square velocities of 3.25 and 2.51 × 10⁵ m/s. With one relaxation time, the current's spin polarisation is 6%, in favour of the majority spin."]}, "run_times": {"this_property": ["r²SCAN single point with band energies, 25 runs (16 atoms, 972 k-points, spin-polarised): from 69 s (bands at 98 k-points) to 4.4 min (bands at 320 k-points) on 16 vCPUs (Intel Xeon), summing to 58 min.", "BoltzTraP2, band interpolation and Boltzmann transport, 5 runs (16 atoms, 27 bands): from 5 s (40 irreducible k-points) to 23 s (1,309 irreducible k-points) on 4 vCPUs (AMD EPYC), summing to 47 s.", "BoltzTraP2, band interpolation and Boltzmann transport (16 atoms, 27 bands, 3,570 irreducible k-points): 64 s on 32 vCPUs (AMD EPYC).", "Together these used 16 vCPU-hours."]}}